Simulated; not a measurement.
{"formula": "K2SbCl3F2", "space_group": "P2_12_12_1", "property": "elastic stiffness", "method": {"name": "r²SCAN, from the stresses under strains of about 1% with the atoms relaxed, at 0 K", "program": "dft", "known_error": "In our tests of r²SCAN on semiconductors and insulators without moments, the bulk modulus was typically 6% from the measured one (167 crystals), and the shear modulus 4%, mostly too high (57)."}, "notes": ["The constants are the independent ones, in Voigt's notation, with x along a and y in the plane of a and b.", "The first three moduli are a polycrystal's, as Hill's means of Reuss's and Voigt's bounds, and they give the sound speeds and the Debye temperature. The hydrostatic bulk modulus is a single crystal's, in the limit of zero pressure. The minimum conductivity is Cahill's estimate of what vibrations alone would carry in the same solid fully disordered, at high temperature, and isn't the crystal's.", "An elastically stable crystal can still have unstable vibrations.", "The values leave out spin–orbit coupling.", "The remaining notes are on the crystal's structure and ground state.", "The gap of a halide in r²SCAN is typically 25 to 35% too narrow, by our tests.", "With spin–orbit coupling a gap in r²SCAN is usually too narrow, so it needn't be nearer the real one than the gap without."], "caution": "The crystal's structure or ground state is in some doubt; see the notes after the results.", "structure": {"cell": {"a": 7.724, "b": 8.11, "c": 12.778}, "sites": [["K", "4a", 0.0129, 0.1485, 0.3484], ["K", "4a", 0.0435, 0.0293, 0.7082], ["Sb", "4a", 0.1137, 0.1158, 0.0247], ["Cl", "4a", 0.0791, 0.8318, 0.9227], ["Cl", "4a", 0.2342, 0.3325, 0.1546], ["Cl", "4a", 0.2482, 0.2839, 0.8474], ["F", "4a", 0.1103, 0.9714, 0.1531], ["F", "4a", 0.1424, 0.9543, 0.5183]], "relaxed_in": "r²SCAN", "starting_structure": "a measured one from the Crystallography Open Database"}, "values": {"bulk_modulus_GPa": 17.2, "shear_modulus_GPa": 8.0, "young_modulus_GPa": 20.7, "poisson_ratio": 0.3, "elastically_stable": true, "elastic_constants_GPa": {"C11": 21.1, "C12": 13.3, "C13": 11.2, "C22": 26.2, "C23": 15.8, "C33": 30.4, "C44": 11.4, "C55": 10.0, "C66": 7.8}, "density_g_per_cm3": 2.86, "hydrostatic_bulk_modulus_GPa": 16.9, "bulk_modulus_bounds_GPa": [16.9, 17.6], "shear_modulus_bounds_GPa": [7.6, 8.3], "universal_anisotropy_index": 0.5, "bulk_over_shear_modulus": 2.16, "young_moduli_along_x_y_z_GPa": [13.9, 14.7, 20.2], "linear_compressibilities_along_x_y_z_per_TPa": [31.2, 13.7, 14.3], "longitudinal_sound_speed_km_per_s": 3.12, "transverse_sound_speed_km_per_s": 1.67, "mean_sound_speed_km_per_s": 1.87, "debye_temperature_K": 190, "minimum_lattice_thermal_conductivity_W_per_m_K": 0.42}, "ground_state": {"method": "r²SCAN", "program": "dft", "energy_above_hull_meV_per_atom": 0, "magnetic_order": "none"}, "notes_on_the_results": {"notes": ["The remaining notes are on the crystal's structure and ground state.", "The ground state's band edges weren't searched for again with spin–orbit coupling, so its gap with that may be too wide."]}, "run_times": {"this_property": ["r²SCAN relaxation in a fixed cell for the elastic constants, 7 runs (32 atoms, 24 k-points): from 41 s (4 steps) to 1.9 min (6 steps) on 16 vCPUs (Intel Xeon), summing to 8.4 min."]}}